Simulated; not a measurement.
{"material": "amorphous HfAl₂O₅", "defect": "La in place of Hf", "method": "These results are calculated by density functional theory, in the hybrid HSE06 unless a key names another functional. The film is modelled by 6 periodic cells, with no surface, which were chosen from 8 for a low energy and a wide gap. First the learned potential PET-MAD-S 1.6 quenched them from the melt at about 70 K/ps, with springs to keep hot anions from pairing. r²SCAN then aged each by keeping whichever of over 100 local disturbances lowered it, and r²SCAN+rVV10 relaxed it to zero stress. Plain r²SCAN then relaxed its atoms once more. Each site is a random Hf atom of a cell. The film only relaxes about the defect, and isn't melted or annealed with it, so an impurity that was there during growth may be bonded otherwise. Our plane-wave PAW DFT code relaxed each charge at fixed volume and spin, first in r²SCAN (500 eV) from distorted starts and from the neighbouring charges' structures, and then in HSE06 (450 eV) from the best of those, at the k-point (¼, ¼, ¼), with Γ too for the band edges. Spin–orbit coupling and zero-point motion are left out. Charged cells have Kumagai and Oba's correction, and vertical levels that of Gake et al., both in our own code, with the film's dielectric constants from perturbation theory in r²SCAN, at Γ in one to three of its cells.", "known_error": "In our tests, mostly on vacancies, H and main-group guests in oxides and nitrides, a site's thermodynamic level in HSE06 moved by 0.05 eV in VASP at the same structures (root mean square), by 0.2 in a cell four times as large, and by 0.2 with 60% more starts, which moved a mean of six sites by 0.1. Most hardly moved, and a few by 1 eV or more. Those starts moved HSE06's vertical levels by 0.4 eV, and formation energies in both HSE06 and r²SCAN by 0.2, apart from two sites in Si₃N₄. Where we compared them, HSE06's gaps of such cells lay from about 1.5 eV under measured ones (SiO₂ and AlN) to about 1 over (Nb₂O₅), so whether a level near an edge is in a real film's gap isn't settled.", "check_against_measurements": "In HSE06, eleven vertical levels in amorphous oxides were 0.9 eV from measured absorption, photoemission and detrapping energies (root mean square), which misses our bar of 0.6, though an absorption also has the attraction that these leave out. The error in a change was 1.2 eV, against 2.1 for predicting none. HSE06's thermodynamic levels in two silicate glasses failed against redox potentials in melts: under 80% of pairs were in order, and changes were worse than predicting none. A melt compensates each charge and these cells don't, and the errors follow the defect's charge, by about 1 eV for each unit.", "definitions": "A level is the Fermi level at which two relaxed charges are equal in energy, whatever barrier lies between them. A vertical level keeps the atoms of its first charge, and has no attraction between electron and hole. Each method's edges are its own highest filled and lowest empty levels of the same cell with nothing added. They can be tail states, and they and the film's own traps can lie on the miscoordinated atoms that a fast quench leaves. U is the level at which a charge gains an electron less that at which it loses one. It is given only at sites where every carrier is on or beside the defect, and the spin on the La changes in both steps with no bond between anions made or broken, so its mean needn't be the difference of the mean levels. A carrier counts as spread if under about half of it lies in a sphere of 15 atoms' volume. So small a cell can't hold a shallow, hydrogen-like state. A state with no unpaired electron is spin-restricted. Each method has its own state of each charge, which is the lowest that it found, except that one with a spread carrier has to be 0.7 eV lower to count, and one with a carrier trapped elsewhere 0.5 eV. Charges that weren't tried can be lower, as the film itself can trap further carriers. A bond is any contact within 0.45 Å of the covalent radii's sum that no third atom bridges at over 80°. Formation energies have the Fermi level at the method's own valence edge, and exchange atoms with double hcp La and hcp Hf. They leave out what the glass itself gained, where undoing the defect shows a gain. If the La held all the change, its formal valence would be the charge plus 4. An atom's spin or share is that in its Voronoi cell.", "charges_tried": ["0", "−1"], "site": "3 of 6", "place_angstrom": [10.28, 4.29, 8.42], "bonds_of_the_Hf_that_was_there_in_r2scan": "O at 2.04, O at 2.04, O at 2.05, O at 2.09, O at 2.12, O at 2.27 Å", "the_host_cells_atoms_by_number_of_bonds_in_r2scan": {"Al": {"4": 9, "5": 15, "6": 4}, "Hf": {"6": 4, "7": 8, "8": 2}, "O": {"2": 1, "3": 47, "4": 22}}, "structure_before_relaxing_made_from_the_r2scan_host": {"lattice_angstrom": [[10.481, 0.263, -0.038], [0.264, 10.59, -0.136], [-0.039, -0.135, 10.837]], "positions_angstrom": {"Al1": [2.54, 3.18, 4.39], "Al2": [7.61, 3.88, 3.61], "Al3": [4.09, 4.8, 6.17], "Al4": [2.14, 8.14, 10.09], "Al5": [4.67, 5.15, 3.28], "Al6": [9.76, 1.92, 10.57], "Al7": [1.59, 0.49, 8.94], "Al8": [3.72, 10.26, 3.5], "Al9": [9.7, 6.68, 6.04], "Al10": [6.31, 9.16, 2.06], "Al11": [3.95, 3.42, 10.56], "Al12": [9.69, 4.06, 1.84], "Al13": [10.24, 7.91, 8.89], "Al14": [7.59, 6.3, 1.47], "Al15": [4.96, 1.39, 8.42], "Al16": [0.6, 8.87, 3.81], "Al17": [2.54, 2.82, 7.79], "Al18": [7.03, 5.8, 5.54], "Al19": [2.71, 5.88, 8.88], "Al20": [3.35, 7.82, 2.44], "Al21": [9.65, 8.5, 0.91], "Al22": [8.26, 8.24, 3.76], "Al23": [1.1, 8.61, 6.72], "Al24": [0.82, 0.79, 4.53], "Al25": [1.73, 5.48, 1.15], "Al26": [1.81, 6.0, 4.28], "Al27": [3.59, 10.35, 6.35], "Al28": [10.05, 3.88, 5.13], "Hf29": [7.59, 8.49, 7.12], "Hf30": [4.67, 6.72, 10.85], "Hf31": [1.92, 1.95, 1.38], "Hf32": [9.55, 1.03, 7.12], "Hf33": [7.17, 3.52, 10.49], "Hf34": [4.58, 7.74, 7.24], "Hf35": [7.5, 0.05, 9.79], "Hf36": [8.48, 0.85, 2.29], "Hf37": [7.74, 6.49, 9.3], "Hf38": [5.11, 1.92, 2.23], "Hf39": [4.42, 10.18, 0.06], "Hf40": [7.05, 3.12, 7.06], "Hf41": [6.4, 0.3, 5.38], "O42": [5.92, 7.19, 5.9], "O43": [7.96, 4.56, 1.71], "O44": [9.86, 8.2, 7.03], "O45": [2.31, 8.97, 3.36], "O46": [3.54, 5.99, 7.27], "O47": [9.78, 6.16, 9.02], "O48": [5.51, 3.45, 0.78], "O49": [1.46, 7.47, 8.39], "O50": [1.8, 4.37, 8.51], "O51": [10.19, 2.38, 1.48], "O52": [0.83, 7.2, 5.14], "O53": [5.82, 8.59, 0.39], "O54": [3.98, 3.45, 3.28], "O55": [5.61, 10.54, 9.31], "O56": [8.08, 6.46, 7.06], "O57": [5.83, 0.27, 1.38], "O58": [9.23, 0.88, 9.25], "O59": [10.29, 5.06, 6.48], "O60": [0.83, 10.07, 7.77], "O61": [8.57, 6.69, 4.64], "O62": [2.51, 3.87, 0.84], "O63": [0.13, 5.12, 1.5], "O64": [9.0, 2.91, 7.6], "O65": [8.76, 10.03, 0.68], "O66": [7.3, 4.57, 8.74], "O67": [1.02, 1.2, 10.51], "O68": [7.99, 1.82, 0.42], "O69": [9.35, 3.62, 10.21], "O70": [10.23, 0.31, 3.19], "O71": [5.78, 4.56, 6.37], "O72": [2.15, 6.3, 10.61], "O73": [7.14, 7.6, 2.54], "O74": [0.38, 8.28, 10.57], "O75": [5.58, 1.7, 6.75], "O76": [7.02, 2.29, 3.01], "O77": [7.91, 10.47, 7.52], "O78": [7.94, 1.5, 5.73], "O79": [4.77, 8.89, 3.0], "O80": [2.9, 8.75, 6.54], "O81": [3.98, 2.82, 8.86], "O82": [4.47, 6.33, 1.99], "O83": [0.94, 2.09, 8.15], "O84": [2.09, 6.49, 2.61], "O85": [7.81, 9.14, 5.25], "O86": [3.59, 5.64, 4.64], "O87": [0.47, 9.8, 5.34], "O88": [3.74, 1.65, 11.16], "O89": [6.23, 7.64, 8.49], "O90": [0.09, 1.95, 5.62], "O91": [8.02, 4.15, 5.43], "O92": [2.73, 9.84, 9.73], "O93": [4.16, 5.06, 9.86], "O94": [9.83, 8.37, 2.75], "O95": [8.5, 8.55, 9.11], "O96": [3.12, 0.86, 7.83], "O97": [5.28, 9.72, 6.41], "O98": [4.96, 0.77, 4.01], "O99": [6.61, 2.11, 9.07], "O100": [3.21, 0.46, 2.07], "O101": [6.57, 5.88, 0.04], "O102": [3.09, 3.32, 6.12], "O103": [1.64, 2.03, 3.42], "O104": [3.3, 8.44, 0.77], "O105": [1.22, 4.37, 4.44], "O106": [2.6, 0.41, 5.05], "O107": [7.59, 10.04, 3.11], "O108": [8.67, 7.14, 0.4], "O109": [3.78, 7.56, 9.22], "O110": [6.33, 5.11, 3.8], "O111": [9.38, 3.67, 3.52], "La112": [10.28, 4.29, 8.42]}}, "gap_in_hse06_ev": 5.73, "gap_in_r2scan_ev": 4.53, "levels": [{"charges": "0/−1", "above_valence_edge_in_hse06_ev": 0.92, "below_conduction_edge_in_hse06_ev": 4.81, "above_valence_edge_in_r2scan_ev": 0.22, "notes_on_hse06": ["Here the spin changes on the atoms beside the La, and hardly on the La itself."]}], "vertical_levels": [{"from_charge": "0", "to_charge": "−1", "above_valence_edge_in_hse06_ev": 2.49, "below_conduction_edge_in_hse06_ev": 3.24}], "states_in_hse06": [{"charge": "0", "unpaired_electrons": 1, "carriers": "on or beside the defect", "lowest_of_the_charges_tried_at_fermi_levels": "below 0.92 eV", "formation_energy_in_r2scan_ev": 3.29, "bonds_of_the_added_La": "O at 2.25, O at 2.33, O at 2.40, O at 2.42, O at 2.50, O at 2.56, O at 2.82 Å", "atoms_with_most_spin": [{"atom": "O47", "spin": 0.82, "from_the_added_atom_angstrom": 2.6, "bonds": "Al at 2.00, Hf at 2.07, La at 2.56 Å"}], "other_minima": [{"uncorrected_energy_over_this_in_hse06_ev": 0.31, "unpaired_electrons": 1}], "unpaired_electrons_tried_in_either_method": [1], "starts": {"HSE06": 3, "r²SCAN": 13}, "largest_force_ev_per_angstrom": 0.03, "relaxed_positions_of_atoms_that_moved_over_0.15_angstrom": {"Al2": [7.61, 4.02, 3.78], "Al4": [2.06, 8.04, 10.02], "Al6": [9.52, 1.77, 10.9], "Al7": [1.2, 0.33, 9.12], "Al9": [9.55, 6.62, 6.14], "Al13": [10.16, 8.47, 8.78], "Al15": [5.11, 1.36, 8.34], "Al17": [2.71, 2.59, 7.77], "Al18": [6.9, 5.79, 5.64], "Al19": [2.77, 5.69, 8.96], "Al22": [8.33, 8.04, 3.78], "Al24": [1.01, 0.79, 4.54], "Al27": [3.78, 10.34, 6.29], "Al28": [10.31, 3.92, 5.06], "Hf29": [7.41, 8.61, 7.07], "Hf32": [9.54, 0.88, 6.8], "Hf33": [7.1, 3.53, 10.68], "Hf35": [7.31, 0.09, 10.27], "Hf36": [8.63, 0.92, 2.78], "Hf37": [7.69, 6.64, 9.33], "Hf38": [5.28, 1.94, 2.39], "Hf39": [4.31, 10.25, -0.03], "Hf40": [7.01, 3.32, 7.31], "Hf41": [6.62, 0.28, 5.25], "O43": [7.86, 4.64, 1.87], "O46": [3.38, 5.99, 7.27], "O47": [9.74, 6.54, 9.03], "O48": [5.37, 3.32, 0.8], "O49": [1.35, 7.58, 8.33], "O50": [2.03, 4.13, 8.54], "O51": [10.15, 2.29, 1.75], "O52": [0.94, 7.3, 5.1], "O57": [5.75, 0.34, 1.22], "O58": [8.96, 0.82, 9.55], "O60": [0.43, 9.85, 8.0], "O61": [8.53, 6.54, 4.69], "O64": [8.88, 2.62, 7.44], "O65": [8.76, 10.07, 0.95], "O66": [7.53, 4.58, 8.92], "O67": [0.76, 1.12, 10.64], "O68": [7.82, 1.85, 0.81], "O69": [9.22, 3.54, 10.69], "O70": [10.5, 0.21, 3.24], "O71": [5.68, 4.71, 6.61], "O72": [1.91, 6.21, 10.5], "O74": [0.34, 8.43, 10.56], "O75": [5.94, 1.74, 6.71], "O76": [6.99, 2.42, 3.26], "O77": [8.02, 10.54, 7.02], "O78": [8.47, 1.04, 4.92], "O81": [4.25, 2.88, 8.74], "O83": [1.11, 1.75, 8.08], "O85": [7.74, 8.96, 5.12], "O87": [0.62, 9.84, 5.46], "O88": [3.42, 1.55, 10.81], "O90": [0.25, 1.99, 5.57], "O91": [7.81, 4.13, 5.59], "O92": [2.63, 9.78, 9.64], "O95": [8.33, 8.77, 9.06], "O96": [3.47, 0.92, 7.65], "O97": [5.45, 9.68, 6.44], "O99": [6.63, 2.12, 9.26], "O103": [1.79, 2.03, 3.42], "O107": [7.43, 10.19, 3.1], "O109": [3.69, 7.44, 9.23], "O110": [6.28, 5.2, 3.94], "O111": [9.36, 3.8, 3.61], "La112": [10.28, 4.08, 8.59]}}, {"charge": "−1", "unpaired_electrons": 0, "lowest_of_the_charges_tried_at_fermi_levels": "above 0.92 eV", "formation_energy_in_r2scan_ev": 3.52, "correction_included_in_hse06_ev": 0.15, "bonds_of_the_added_La": "O at 2.27, O at 2.35, O at 2.38, O at 2.40, O at 2.43, O at 2.61, O at 2.80 Å", "unpaired_electrons_tried_in_either_method": [0], "starts": {"HSE06": 1, "r²SCAN": 9}, "largest_force_ev_per_angstrom": 0.034, "relaxed_positions_of_atoms_that_moved_over_0.15_angstrom": {"Al2": [7.61, 4.03, 3.77], "Al6": [9.53, 1.78, 10.89], "Al7": [1.17, 0.31, 9.13], "Al9": [9.46, 6.57, 6.2], "Al11": [3.88, 3.32, 10.47], "Al13": [10.15, 8.22, 8.78], "Al15": [5.11, 1.36, 8.34], "Al17": [2.69, 2.59, 7.78], "Al18": [6.84, 5.8, 5.63], "Al19": [2.75, 5.71, 8.95], "Al22": [8.34, 8.03, 3.79], "Al24": [1.01, 0.79, 4.55], "Al27": [3.78, 10.34, 6.3], "Al28": [10.31, 3.91, 5.05], "Hf29": [7.39, 8.62, 7.09], "Hf32": [9.57, 0.89, 6.84], "Hf33": [7.1, 3.53, 10.67], "Hf35": [7.34, 0.1, 10.25], "Hf36": [8.64, 0.94, 2.78], "Hf38": [5.28, 1.93, 2.39], "Hf39": [4.32, 10.26, -0.04], "Hf40": [7.01, 3.33, 7.3], "Hf41": [6.64, 0.28, 5.26], "O42": [5.76, 7.2, 5.9], "O43": [7.86, 4.65, 1.88], "O44": [9.77, 8.17, 6.89], "O46": [3.37, 5.99, 7.27], "O47": [9.68, 6.44, 8.97], "O48": [5.36, 3.32, 0.79], "O50": [2.03, 4.13, 8.56], "O51": [10.15, 2.31, 1.74], "O52": [1.02, 7.36, 5.07], "O56": [7.88, 6.51, 7.09], "O57": [5.75, 0.34, 1.21], "O58": [8.98, 0.84, 9.52], "O60": [0.45, 9.83, 7.97], "O61": [8.54, 6.52, 4.67], "O64": [8.88, 2.64, 7.44], "O65": [8.79, 10.11, 0.94], "O66": [7.5, 4.57, 8.91], "O67": [0.75, 1.08, 10.67], "O68": [7.83, 1.85, 0.79], "O69": [9.21, 3.55, 10.69], "O70": [10.5, 0.22, 3.24], "O71": [5.66, 4.69, 6.6], "O72": [1.94, 6.21, 10.53], "O75": [5.94, 1.74, 6.71], "O76": [6.99, 2.43, 3.25], "O77": [8.03, 10.54, 7.02], "O78": [8.47, 1.05, 4.93], "O81": [4.24, 2.88, 8.74], "O83": [1.1, 1.74, 8.1], "O85": [7.7, 8.95, 5.13], "O87": [0.61, 9.86, 5.45], "O88": [3.41, 1.56, 10.8], "O90": [0.26, 2.0, 5.57], "O91": [7.79, 4.13, 5.57], "O92": [2.63, 9.78, 9.64], "O95": [8.34, 8.75, 9.05], "O96": [3.47, 0.92, 7.65], "O97": [5.45, 9.68, 6.46], "O99": [6.63, 2.12, 9.26], "O103": [1.79, 2.03, 3.42], "O107": [7.44, 10.21, 3.09], "O109": [3.69, 7.44, 9.23], "O110": [6.26, 5.2, 3.92], "La112": [10.26, 4.19, 8.6]}}]}